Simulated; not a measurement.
{"formula": "Ce3WO6Cl3", "space_group": "P6_3/m", "property": "magnetic ground state among collinear orders", "method": {"name": "r²SCAN+U (U = 1 eV on Ce and 3 eV on W)", "program": "dft", "known_error": "On oxides and halides of Ce and uranium we have tested it on only two measured magnets, which are too few to give its error."}, "notes": ["The moments are spins alone, and a site's is that within a sphere whose radius is about 0.4 of its atom's shortest bond.", "The values with spin–orbit coupling rest on a further run, with no atom moved and the spins started along c. All the others leave it out. A small change in Ce's spin doesn't show that the coupling matters little.", "In our tests on UO₂, CeO₂ and CeF₃, the gap in r²SCAN+U was about 1 to 3 eV too narrow (against the measured gaps in Chen and Kaltsoyannis, J. Phys. Chem. C 126, 11426, 2022; Lukens et al., Chemical Science, 2023; and Itoh et al., Journal of Luminescence, 2009)."], "caution": "Some of these results are doubtful; see the notes after them.", "structure": {"cell": {"a": 9.39, "c": 5.413}, "sites": [["Ce", "6h", 0.406, 0.0892, 0.25], ["W", "2c", "1/3", "2/3", 0.25], ["O", "12i", 0.1621, 0.5274, 0.0216], ["Cl", "6h", 0.0478, 0.8055, 0.25]], "relaxed_in": "r²SCAN+U (U = 1 eV on Ce and 3 eV on W)", "starting_structure": "a calculated one from the Materials Project"}, "values": {"magnetic_order": "ferromagnetic", "kind_of_order_is_decided_in_this_method": false, "net_moment_μB_per_formula_unit": 3.0, "magnetisation_T": 0.17, "site_moments_μB": {"Ce": 0.94}, "with_spin_orbit": {"sizes_of_spin_moments_μB": {"Ce": 0.93}, "net_spin_moment_μB_per_formula_unit": 2.97}, "without_it_on_the_same_k_points": {"sizes_of_spin_moments_μB": {"Ce": 0.94}, "net_spin_moment_μB_per_formula_unit": 3.0}, "list_of_orders": [{"order": "parallel spins", "energy_meV_per_magnetic_atom": 0}, {"order": "spins opposed in half of the Ce–Ce pairs at 4.03 Å and none at 6.01 Å", "energy_meV_per_magnetic_atom": 0.1}, {"order": "spins opposed in 1/3 of the Ce–Ce pairs at 4.03 Å and 1/3 at 6.01 Å", "energy_meV_per_magnetic_atom": 0.2}, {"order": "spins opposed in all of the Ce–Ce pairs at 4.03 Å and none at 6.01 Å", "energy_meV_per_magnetic_atom": 0.3}]}, "ground_state": {"method": "r²SCAN+U", "program": "dft", "energy_above_hull_meV_per_atom": 0}, "notes_on_the_results": {"notes": ["By their coarse meshes of k-points, the list's energies can be several meV off.", "The lowest orders that were compared lie within 1 meV per magnetic atom of each other, so in this method the crystal would order only below about 10 K, if at all, unless other pairs of spins couple more strongly.", "The magnetic order is undecided, since the lowest states are too close to rank with confidence. One of them has a net moment of 2.0 μB per formula unit, and the values are for another. The pairs that Cl bridges at over 140° are Ce–Cl–Ce at 6.01 Å (167°).", "This is the lowest state found from 14 collinear starts. The list's distances and energies, per Ce, are from rougher runs with fewer k-points, on the structure relaxed from parallel spins. The list leaves out further states, from +0.3 up.", "An order of the f orbitals shifts atoms by up to 0.01 Å, which is averaged out in the structure that is given.", "The electrons with a U may settle in several states, and this is the lowest that a search found in this cell. The orbitals with a U have less symmetry than the starting structure, and the atoms were free to follow. The moment on Ce is the spin alone, without the orbital moment, which opposes the spin and is usually larger."]}}